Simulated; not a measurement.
{"formula": "K2CdCl3F", "space_group": "Immm", "property": "electric field gradients and quadrupole couplings", "method": {"name": "r²SCAN+rVV10", "program": "dft", "known_error": "In our tests on 74 crystals, 83 quadrupole couplings of various elements lay typically 10% from the measured ones, and within 25% four times in five, though small ones can be far off."}, "notes": ["The gradients are for atoms at rest. Vzz is the tensor's principal value of largest size. A coupling is the size of eQVzz/h, for the isotope's tabulated quadrupole moment Q (Stone, IAEA, INDC(NDS)-0833, 2021). A site's number counts its element's sites in the structure's order.", "The remaining notes are on the crystal's structure and ground state.", "The gap of a halide in r²SCAN+rVV10 is typically 25 to 35% too narrow, by our tests."], "values": {"sites": {"K": {"Vzz_1e21_V_per_m2": -0.71, "asymmetry": 0.12, "isotope": "39K", "quadrupole_coupling_size_MHz": 1.03, "highest_NQR_line_MHz": 0.515}, "Cd": {"Vzz_1e21_V_per_m2": -5.51, "asymmetry": 0.3}, "Cl1": {"Vzz_1e21_V_per_m2": 9.26, "asymmetry": 0.02, "Vzz_axis": "along b (towards a neighbouring Cd)", "isotope": "35Cl", "quadrupole_coupling_size_MHz": 18.3, "highest_NQR_line_MHz": 9.14}, "Cl2": {"Vzz_1e21_V_per_m2": 5.33, "asymmetry": 0.3, "Vzz_axis": "along c (towards a neighbouring Cd)", "isotope": "35Cl", "quadrupole_coupling_size_MHz": 10.5, "highest_NQR_line_MHz": 5.35}, "F": {"Vzz_1e21_V_per_m2": 9.55, "asymmetry": 0.09}}}, "structure": {"cell": {"a": 4.356, "b": 5.111, "c": 15.972}, "sites": [["K", "4i", 0, 0, 0.3569], ["Cd", "2a", 0, 0, 0], ["Cl", "2d", 0.5, 0, 0.5], ["Cl", "4i", 0, 0, 0.1647], ["F", "2b", 0, 0.5, 0.5]], "relaxed_in": "r²SCAN+rVV10", "starting_structure": "a calculated one from the Alexandria database"}, "ground_state": {"method": "r²SCAN+rVV10", "program": "dft", "energy_above_hull_meV_per_atom": 35, "magnetic_order": "none"}, "notes_on_the_results": {"notes": ["By Löwdin's projections, Cl1's p orbital along the axis of Vzz holds 1.84 electrons, and the two across it 1.95 each on average; Cl2's p orbital along the axis of Vzz holds 1.87 electrons, and the two across it 1.95 each on average. These counts move charge from anions to cations, so they compare only between sites with like neighbours, and to about 0.03 electron. In our tests an imbalance of under 0.2 electron followed the gradient poorly."]}, "run_times": {"this_property": ["r²SCAN+rVV10 single point with electric field gradients (7 atoms, 240 k-points): 16 s on 4 vCPUs (Intel Xeon).", "r²SCAN+rVV10 single point (7 atoms, 240 k-points): 16 s on 4 vCPUs (Intel Xeon).", "Together these used 2.1 vCPU-minutes."]}}